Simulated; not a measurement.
{"formula": "Sr6Pd3Au", "space_group": "P2_1/m", "property": "Mössbauer parameters", "of": {"nucleus": "197Au"}, "method": {"name": "r²SCAN", "program": "dft", "known_error": "Those of linear gold(I) were 11 to 38% too small, and those of square-planar gold(III) up to 1.9 mm/s off, most of all where the measured one is near zero."}, "notes": ["Spin–orbit coupling is left out, which can move the gradients at and beside Au. In our tests it moved some heavy elements' by next to nothing, and Bi's in Bi₂Se₃ by over half.", "The line was fitted to shifts from −1.47 to +2.45 mm/s, so one outside that range may be further off."], "values": {"sites": {"Au": {"isomer_shift_mm_per_s": null, "quadrupole_splitting_mm_per_s": -1.57, "Vzz_1e21_V_per_m2": -14.8, "asymmetry": 0.01, "Vzz_axis": "towards a neighbouring Pd"}}}, "structure": {"cell": {"a": 11.142, "b": 4.305, "c": 15.119, "beta": 110.1}, "sites": [["Sr", "2e", 0.0124, 0.25, 0.1146], ["Sr", "2e", 0.2519, 0.25, 0.8178], ["Sr", "2e", 0.336, 0.25, 0.5961], ["Sr", "2e", 0.3506, 0.25, 0.3282], ["Sr", "2e", 0.6321, 0.25, 0.9135], ["Sr", "2e", 0.9376, 0.25, 0.5926], ["Pd", "2e", 0.1743, 0.25, 0.9898], ["Pd", "2e", 0.5875, 0.25, 0.5242], ["Pd", "2e", 0.8405, 0.25, 0.3495], ["Au", "2e", 0.5706, 0.25, 0.2334]], "relaxed_in": "r²SCAN", "starting_structure": "a calculated one from the Alexandria database"}, "ground_state": {"method": "r²SCAN", "program": "dft", "energy_above_hull_meV_per_atom": 55, "magnetic_order": "none"}, "notes_on_the_results": {"notes": ["The parameters are for atoms at rest. Velocities are for the γ ray of 77.3 keV. The splitting has the sign of eQVzz, for the ground level's tabulated quadrupole moment Q of +547 mb (Stone, IAEA, INDC(NDS)-0833, 2021).", "At Au the isomer shift comes out as +7.20 mm/s.", "By Löwdin's projections in the DFT code, Au's d orbitals hold 9.71 electrons, and dxy + dx²−y² − (dxz + dyz)/2 − dz² is 0.00, with z along the axis of Vzz. These counts move charge from anions to cations, so they compare only between sites with like neighbours, and to about 0.03 electron. A positive imbalance makes Vzz more positive, but uneven p orbitals, which aren't counted, often outweigh it.", "The isomer shift is against a source in Pt, from the density at the nucleus by a straight line that is fitted to the measured shifts of 12 sites. It misses those by nearly a fifth of their range, so the shift isn't given as a value."]}, "run_times": {"this_property": ["r²SCAN single point with electric field gradients (20 atoms, 300 k-points): 2.0 min on 16 vCPUs (Intel Xeon).", "r²SCAN single point with electric field gradients on a coarser k-mesh as a check (20 atoms, 144 k-points): 2.2 min on 4 vCPUs (Intel Xeon).", "r²SCAN single point (20 atoms, 144 k-points): 64 s on 16 vCPUs (Intel Xeon).", "Together these used 58 vCPU-minutes."]}}